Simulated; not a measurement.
{"formula": "VPd2Au", "space_group": "Pmmm", "property": "relaxed structure and formation energy", "method": {"name": "r²SCAN", "program": "dft", "known_error": "On magnetic metals in our tests, it missed measured formation enthalpies by 0.08 eV per atom and volumes by 2% on average. Its competing phases and elements may have used any of our builds. Put on one zero, their energies agreed within 0.13 meV per atom in nine of ten, but about one magnetic run in fifty ended in another state."}, "notes": ["A learned potential took the relaxation's first steps, and DFT finished it. No distortion of lower symmetry was looked for, except any that an order of spins or orbitals brings, so the crystal may be unstable against one.", "The values with spin–orbit coupling rest on a further run, with no atom moved and the spins started along c. All the others leave it out.", "The hull is built from a list of measured and predicted phases of these elements, in the same method. Most of those were relaxed by a learned potential and then loosely by DFT, which in a few left the potential's cell as it was.", "In our tests the cohesive energies of 22 transition metals missed by 0.4 eV per atom on average, and a compound carries its elements' errors in proportion.", "The states at the Fermi level are averaged over about 0.1 eV.", "The formation energy is relative to bcc V, fcc Pd (ferromagnetic in r²SCAN, unlike the real metal; the moments lower that metal by about 10 meV per Pd atom) and fcc Au.", "r²SCAN can give a metal moments that are too large, or that the real one lacks, and can choose the wrong order."], "values": {"formation_energy_eV_per_atom": -0.253, "energy_above_hull_meV_per_atom": 0, "cohesive_energy_eV_per_atom": 4.33, "band_gap_eV": 0.0, "states_at_fermi_level_per_eV_per_atom": 0.54, "unenhanced_sommerfeld_coefficient_mJ_per_K2_per_mol_of_atoms": 1.27, "density_g_per_cm3": 12.49, "volume_Å3_per_atom": 15.31, "magnetic_order": "antiferromagnetic", "kind_of_order_is_decided_in_this_method": true, "net_moment_μB_per_formula_unit": 0.0, "formation_energy_with_spin_orbit_eV_per_atom": -0.258, "band_gap_with_spin_orbit_eV": 0.0, "states_at_fermi_level_with_spin_orbit_per_eV_per_atom": 0.54, "dimensions_of_bonding": 3, "is_polar": false, "nearest_neighbours_Å": {"Pd–Pd": 2.67, "V–Pd": 2.73, "Pd–Au": 2.81}, "neighbours": {"V": "8 Pd at 2.73 Å, 2 Au at 2.83 Å and 2 V at 2.84 Å [cuboctahedron]", "Pd": "4 Pd (1 at 2.67, 2 at 2.84 and 1 at 2.99 Å), 4 V at 2.73 Å and 4 Au at 2.81 Å [cuboctahedron]", "Au": "8 Pd at 2.81 Å, 2 V at 2.83 Å and 2 Au at 2.84 Å [cuboctahedron]"}, "lowest_mixture_of_other_formulas": [{"formula": "VPd3Au2", "space_group": "Cmmm", "share_of_atoms": 0.5, "formation_energy_eV_per_atom": -0.213, "structure_is_from": "Alexandria"}, {"formula": "VPd2", "space_group": "Immm", "share_of_atoms": 0.375, "formation_energy_eV_per_atom": -0.314, "structure_is_from": "the Materials Project"}, {"formula": "VAu2", "space_group": "Immm", "share_of_atoms": 0.125, "formation_energy_eV_per_atom": -0.168, "structure_is_from": "the Materials Project"}], "energy_above_that_mixture_meV_per_atom": -7}, "structure": {"cell": {"a": 2.842, "b": 3.806, "c": 5.662}, "sites": [["V", "1a", 0, 0, 0], ["Pd", "2t", 0.5, 0.5, 0.2362], ["Au", "1c", 0, 0, 0.5]], "relaxed_in": "r²SCAN", "before_relaxation": {"source": "a calculated one from the Alexandria database", "space_group": "Pmmm", "cell": {"a": 2.915, "b": 3.741, "c": 5.74}, "sites": [["V", "1a", 0, 0, 0], ["Pd", "2t", 0.5, 0.5, 0.234], ["Au", "1c", 0, 0, 0.5]]}}, "notes_on_the_results": {"notes": ["Another structure of this formula, one built by analogy with a form of MnPd₂Au, in space group Fm-3m, lies 109 meV per atom above the crystal."]}, "run_times": {"relaxation_and_ground_state": ["The learned potential PET-OMat, first guess at the structure, which DFT may not use (4 atoms): 12 s on 4 vCPUs (AMD EPYC).", "r²SCAN single point, 16 runs: from 7 s (4 atoms, 144 k-points, spin-polarised) to 21 s (8 atoms, 420 k-points, spin-polarised, light settings) on 4 vCPUs (Intel Xeon), summing to 3.8 min.", "r²SCAN single point, 2 runs (spin-polarised): 20 s (16 atoms, 192 k-points, light settings) and 22 s (8 atoms, 810 k-points) on 16 vCPUs (Intel Xeon).", "r²SCAN relaxation, 5 runs (spin-polarised): from 12 s (4 atoms, 600 k-points, 5 steps) to 20 s (4 atoms, 3,328 k-points, 5 steps) on 16 vCPUs, summing to 77 s.", "r²SCAN single point with band energies (8 atoms, 810 k-points, bands at 256 k-points, spin-polarised): 27 s on 16 vCPUs (Intel Xeon).", "r²SCAN single point with density of states (8 atoms, 180 k-points, 1,440-point k-mesh for the density of states, spin-polarised): 34 s on 16 vCPUs (Intel Xeon).", "r²SCAN+SOC single point with density of states (8 atoms, 180 k-points, 1,440-point k-mesh for the density of states): 45 s on 16 vCPUs (Intel Xeon).", "Together these used 76 vCPU-minutes."]}}